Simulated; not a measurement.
{"formula": "Ba2CaRuO6", "space_group": "Fm-3m", "property": "surface energy and work function", "of": {"face": "(1 1 0)", "termination": "2 O, with Ba2CaRuO2 at 1.35 Å beneath it as cut"}, "method": {"name": "r²SCAN on a slab", "program": "dft", "known_error": "In our r²SCAN tests on four faces of Fe and Ni, work functions were 0.25 to 1.0 eV too low, and Fe's mean surface energy matched measurement; other magnets' are untested."}, "notes": ["The slab was started in the crystal's magnetic order, and no other was tried at the face.", "The surface stress is rough: in our test on one face of a metal, it went from 0.8 to 1.9 N/m with the mesh and the thickness.", "The moments are sizes, for each element's outermost atoms, however deep those lie. Each is within a sphere whose radius is about 0.4 of its atom's shortest bond, so a change in that bond at the face changes the value by that alone.", "The cut breaks 24.4 Ba–O (2.95 Å) and 8.1 Ca–O (2.26 Å) bonds per nm², for the two new faces together.", "The slab is bare and stoichiometric. A learned potential (PET-OMat) chose its cut and starting positions, from which r²SCAN relaxed it. A reconstruction may have been missed, and no other thickness was tried.", "The remaining notes are on the crystal's structure and ground state.", "Without a U, r²SCAN can turn an insulating oxide or halide with moments into a metal.", "r²SCAN can give a metal moments that are too large, or that the real one lacks, and can choose the wrong order."], "caution": "The crystal's structure or ground state is in some doubt; see the notes after the results.", "values": {"surface_energy_J_per_m2": 0.96, "work_function_eV": 4.32, "tensile_surface_stress_averaged_over_directions_N_per_m": 0.1, "outer_atoms_move_out_from_slab_middle_A": {"O": -0.23}, "moment_within_spheres_of_topmost_atoms_μB": {"Ru": 0.65}, "their_moment_within_spheres_in_the_crystal_μB": {"Ru": 1.07}}, "structure": {"cell": {"a": 8.343}, "sites": [["Ba", "8c", 0.25, 0.25, 0.25], ["Ca", "4a", 0, 0, 0], ["Ru", "4b", 0.5, 0.5, 0.5], ["O", "24e", 0.2707, 0, 0]], "relaxed_in": "r²SCAN", "starting_structure": "a calculated one from the Open Quantum Materials Database", "slab": {"atoms": 40, "thickness_A": 11.8, "surface_cell": {"a": 5.9, "b": 8.34, "gamma": 90.0}}}, "ground_state": {"method": "r²SCAN", "program": "dft", "energy_above_hull_meV_per_atom": 0, "magnetic_order": "ferromagnetic"}, "notes_on_the_results": {"notes": ["The remaining notes are on the crystal's structure and ground state.", "The crystal's relaxation began in space group I4/m with 10 atoms in the primitive cell, and ended within 0.03 Å of the higher symmetry of space group Fm-3m.", "The Ru ions lie on a symmetry axis and, by a rough count from the net moment, may have their d level partly filled. Uniform strains that split it led to no clearly lower state, but no run started from a Jahn–Teller distortion that alternates from ion to ion. So r²SCAN could have missed a gap that needs such a distortion, or an order of the orbitals or charges.", "The ground state leaves out spin–orbit coupling, which is strong on Ru, and can change or remove the moments, and with them the order and any gap."]}, "run_times": {"this_property": ["The learned potential PET-OMat, first guess at the structure, which DFT may not use (10 atoms): 10 s on 4 vCPUs (AMD EPYC).", "The learned potential PET-OMat, screening and relaxations of candidate slabs, 3 runs (at most 96 atoms): from 88 s (1 face) to 3.1 min (7 faces) on 16 vCPUs (AMD EPYC), summing to 6.3 min.", "r²SCAN relaxation in a fixed cell, 4 runs (spin-polarised, cell with vacuum): from 2.5 min (40 atoms, 35 k-points, 6 steps) to 8.4 min (60 atoms, 28 k-points, 11 steps) on 16 vCPUs (Intel Xeon), summing to 19 min.", "r²SCAN single point, 8 runs (spin-polarised): from 54 s (10 atoms, 1,540 k-points) to 6.1 min (30 atoms, 100 k-points, cell with vacuum) on 16 vCPUs, summing to 24 min.", "Together these used 13 vCPU-hours.", "These runs were for 4 cuts of its faces together."]}}